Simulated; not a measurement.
{"film": "amorphous In–Ga–Zn oxide (In:Ga:Zn = 3:1:2)", "defect": "one H in an oxygen vacancy", "series": "Single H atoms in oxygen vacancies in amorphous In–Ga–Zn oxide (In:Ga:Zn = 3:1:2), from site to site", "method": "Plane-wave PAW DFT in our DFT code, at the one k-point (¼, ¼, ¼) and at the film's own fixed lattice. r²SCAN found the structures, with the middle of a smooth cutoff at 330 eV in the searches and then at 540 eV. HSE06, DD-PBE0 and HISS are single points at those structures, at 510 eV. DD-PBE0 has 1/ε∞ = 0.26 of exact exchange, by the film's calculated ε∞, and HISS is a double range-separated hybrid. An even number of electrons was relaxed without spin, and then tested for a lower magnetic state in r²SCAN, but in the hybrids only at saddles with a narrow gap. \"HSE06, relaxed\" is no single point, but has each structure converged again in HSE06. At each charge DFT relaxed starting structures about the site, and for a full shell that stayed there a learned potential proposed more. The lowest form at the site was taken, which needn't be the lowest in the cell. Where hops were searched, it then settled, step by step, into any lower minimum that it reaches with its electrons kept, either over less than 0.2 eV or, if that minimum is no hop away, by a way no higher than its lowest hop. Values are for the settled form unless they say otherwise. Only forms with the H on metal were searched, and a hydroxyl beside trapped electrons may lie lower. Further electrons count as the defect's if a metal within 4.2 Å of the H has a good share of them, so their trap may be a new bond beside it. Some starts at −1 moved metals or an O by 1 to 3 Å to make room for one, and how fast such a form arises is unknown. The learned potential followed up only the first round of those starts, and only where that gave a new or lower form. A formation energy has the Fermi level at the conduction edge, counts O from ½O₂ and H from ½H₂ at rest, and has Kumagai and Oba's correction for a charge's images. A level (q/q′) is the Fermi level at which those charges tie. Levels are counted from the same method's conduction edge in the perfect cell, with its atoms at rest, so a negative one is in the gap and a positive one in the band. That edge is at Γ, from a 2×2×2 mesh. Electrons that spread over more than a quarter of the atoms are the band's, and give no value. Atoms' shares and charges, lengths and harmonic wavenumbers are r²SCAN's. A free energy adds the ideal gas and three modes for each atom that comes or goes, and no other change in the film's vibrations or edges. To see whether the glass itself had relaxed, each full shell's form was undone, with any missing O put back in the best of up to 25 holes. A form one hop away wasn't, and may include such a gain. It's the end of one of the lowest few hops, and others may end lower. In, Ga and Zn count as bonded to O within 2.65, 2.35 and 2.5 Å, and to H within 2.45, 2.2 and 2.25. A bond to O is broken or made if it passes that by 0.15 Å on both sides. Coordinates are in Å from the O, the vacant site, the H or the middle of two H.", "film's_making": "The film is modelled by 7 cubic, periodic and stoichiometric cells of 168 atoms, with no surface and no hydrogen of their own. A learned potential cooled each from a melt, at 10 K/ps from 1,900 to 700 K, at no pressure. 1 more of this film's cells was dropped for beginning to crystallise. r²SCAN relaxed the cells to zero pressure, though a cube keeps a shear stress of about 1 GPa, and aged them: it put a vacancy (neutral, and +2) or a proton at each O, or a hydride beside each metal atom, relaxed, undid that and relaxed again, and kept any form that was over 0.04 eV lower with no O–O or metal–metal bond. A wider search can still find lower ones. A sputtered or ALD film isn't made so, and its structure may differ.", "known_errors": "At 34 sites r²SCAN's search was repeated with twice the effort and another seed. Of their 60 forms, 49 kept their energy within 0.05 eV. Seven came out lower, by up to 0.4 eV (about 30% of r²SCAN's gap), and four higher, by up to 0.75. Forms in five compositions were relaxed again in cells eight times as large, in r²SCAN at the lower cutoff and with no new search. Some bare vacancies then gave their electrons to the band, and fell by 0.4 to 1.5 eV (30% of r²SCAN's gap or more), so the small cell can hold forms that a film wouldn't. They were all three neutral ones whose filled level lay within 0.3 eV of the conduction edge, three of 13 from there to 0.7, and seven of nine at +1 within 0.6, but none of 13 deeper forms. With electrons kept at the defect, 39 levels moved by 0.05 eV (root mean square; 4% of that gap), and 81 formation energies by 0.06, but 20 others, in which more than five atoms move over 0.5 Å, by 0.18 (15%). At the same structures, 16 r²SCAN levels differed in VASP by 0.04 eV, and 40 formation energies by 0.07 (root mean squares; 3 and 5% of the gap). From each method's conduction edge, 29 levels lay on average 0.57 eV higher in r²SCAN than in the RPA with G₀W₀'s edge, and 0.40 higher in HSE06 (19 and 14% of G₀W₀'s gap). DD-PBE0's and HISS's differed from the RPA's by 2 and 5% of it (root mean squares), though their gaps are 17% wider. Those tests were made before starts that rearrange the film were added at −1. With about twice the starts, that form's energy then stayed within 0.05 eV at 11 of 16 sites, fell at two, by up to 0.7 eV (about half of r²SCAN's gap), and rose at three, by up to 0.5. In cells eight times as large, 20 forms with two electrons trapped beside one H were relaxed again too. Five of the nine whose filled level lay over r²SCAN's conduction edge or within 0.3 eV of it gave them to the band, but none of 11 deeper ones. With their electrons kept, their levels moved by 0.05 eV (root mean square; 3% of r²SCAN's gap). ", "lab_check": "We found no measured thermodynamic level or formation energy of this defect in an amorphous film, so those and their trends with composition are unchecked. In crystalline ZnO, r²SCAN makes H on an O site a shallow donor, as is observed. Five of hydrogen's harmonic wavenumbers in crystalline ZnO and In₂O₃ were 5.3% from measured ones in r²SCAN (root mean square, with the stretches' anharmonicity taken out), which just misses our bar of 5%. This defect's two were 8% low and 5% high. HSE06's gap of amorphous InGaZnO₄ is 21% under measured ones, and DD-PBE0's and HISS's are 8 to 9% over.", "cell": {"atoms": "In36 Ga12 Zn24 O96", "side_Å": 12.87, "film's_density_g/cm³": 6.19}, "site": "cell 2, site 145 (In2Ga), an O that was chosen at random, apart from its cell's others", "that_O_in_the_perfect_film": {"its_metals_(and_how_many_O_each_has)": "Ga at 1.90 Å (5 O), In at 2.04 Å (5 O), In at 2.20 Å (6 O)", "Bader_charge_e": -1.31, "electron's_potential_energy_over_the_mean_at_O_eV": 0.29, "atoms_within_3.5_Å_xyz": "O 0.00 0.00 0.00; Ga -0.29 1.78 -0.57; In -0.59 -1.65 -1.05; In 1.25 0.21 1.80; O 0.60 2.28 1.18; O -1.94 2.19 0.48; O 1.39 2.36 -1.35; O 3.05 -0.13 0.48; O -1.41 1.92 -2.11; O -0.52 0.67 3.09; O 1.35 -2.34 -1.74; O -0.46 -0.64 -3.15; Ga -1.10 2.19 2.14; O -0.66 -3.17 0.53; O 1.53 -1.75 2.57; O -2.55 -1.45 -1.87; Zn 3.08 1.41 -0.85"}, "cell's_gap_eV": {"r²SCAN": 1.08, "HSE06": 2.16, "DD-PBE0": 2.94, "HISS": 3.06, "HSE06, relaxed": 2.2}, "calculated_static_permittivity_in_the_correction": 13.9, "charges": [{"charge": "+1", "starting_structures": "28", "hydrogen_is": "H on metal", "hydrogen": [{"nearest_O_Å": 2.518, "its_metals": "In at 1.78 Å (4 O), In at 2.29 Å (5 O)", "Bader_charge_e": -0.43}], "from_the_chosen_site_Å": 0.52, "film's_change": {"furthest_move": "Ga by 0.52 Å", "move_over_0.5_Å": "1 Ga", "bonds_broken": "1 In–O, 1 Ga–O and 1 Zn–O", "bonds_made": "1 Ga–O"}, "atoms_within_3.5_Å_xyz": "H 0.00 0.00 0.00; In -0.44 -1.30 -1.13; In 1.38 0.63 1.71; O 0.53 2.34 0.75; Ga -0.27 2.74 -0.95; O -0.57 -2.89 0.40; O 3.07 0.29 0.24; O 1.44 -1.94 -1.97; O -0.46 1.11 2.90; O 1.61 -1.33 2.38; O -2.28 -1.22 -2.02; Ga -1.09 2.53 1.81; O -1.94 2.73 0.17; O -0.36 -0.17 -3.36", "H's_wavenumbers_cm⁻¹": [1636, 533, 488], "formation_energy_eV": {"r²SCAN": 2.56, "HSE06": 2.41, "DD-PBE0": 2.75, "HISS": 2.85, "HSE06, relaxed": 2.47}, "of_which_the_images'_correction_in_r²SCAN_eV": 0.1, "a_lower_form_one_hop_away": {"hop": "from H on metal to a hydroxyl", "barrier_in_r²SCAN_eV": 0.89, "formation_energy_eV": {"r²SCAN": 2.33, "HSE06": 2.09, "DD-PBE0": 2.43, "HISS": 2.64, "HSE06, relaxed": 2.15}}, "to_add_for_a_free_energy_eV": {"for its O, against 0.2 bar of O₂": {"100 °C": -0.38}, "for its H, against 0.05 bar of H₂": {"100 °C": 0.27}, "note": "Those two gases can't be in equilibrium together. In H₂, water sets a far lower potential for O, which wasn't calculated."}}, {"charge": "0", "starting_structures": "11, of which 8 gave electrons to the conduction band and 1 trapped their charge elsewhere in the film", "hydrogen_is": "H on metal", "hydrogen": [{"nearest_O_Å": 2.707, "its_metals": "Ga at 1.65 Å (4 O), In at 2.38 Å (3 O)", "Bader_charge_e": -0.46}], "trapped_electrons": {"of_the_highest_filled_level": "In with 3 O has 35% (and gains 0.58 e)"}, "from_the_chosen_site_Å": 0.8, "film's_change": {"furthest_move": "In by 1.64 Å", "move_over_0.5_Å": "2 In, 3 O and 1 Zn", "bonds_broken": "3 In–O, 1 Ga–O and 1 Zn–O", "bonds_made": "1 In–O and 2 Ga–O"}, "trapped_electrons'_Kohn–Sham_level_eV": {"r²SCAN": -0.04, "HSE06": -0.52, "DD-PBE0": -1.25, "HISS": -1.05, "HSE06, relaxed": -0.59}, "formation_energy_eV": {"r²SCAN": 4.62, "HSE06": 4.51, "DD-PBE0": 4.54, "HISS": 4.92, "HSE06, relaxed": 4.55}}, {"charge": "−1", "starting_structures": "67, of which 43 gave electrons to the conduction band and 1 went to another place or bonding", "hydrogen_is": "H on metal", "hydrogen": [{"nearest_O_Å": 2.587, "its_metals": "In at 1.77 Å (4 O)", "Bader_charge_e": -0.43}], "trapped_electrons": {"of_the_highest_filled_level": "In with 3 O has 24% (and gains 0.80 e), Ga with 3 O has 11% (and gains 0.37 e)", "closest_of_those_metals": "In–Ga at 2.59 Å, against 2.90 in the perfect film"}, "from_the_chosen_site_Å": 0.33, "film's_change": {"furthest_move": "O by 1.42 Å", "move_over_0.5_Å": "3 O and 1 Ga", "bonds_broken": "3 In–O and 4 Ga–O", "bonds_made": "1 In–O, 2 Ga–O and 1 Zn–O"}, "atoms_within_3.5_Å_xyz": "H 0.00 0.00 0.00; In -0.60 -1.50 -0.71; Ga -0.35 2.40 -0.31; In 1.30 0.22 2.14; O 0.52 2.11 1.40; O -0.78 0.07 2.57; O 1.32 -2.23 -1.48; O -0.51 -0.50 -2.90; O 2.99 -0.06 0.74; O 1.43 2.54 -1.09; O -1.46 2.13 -1.79; O -2.00 2.39 0.84; O -0.65 -3.07 0.81; O -2.53 -1.32 -1.58; Ga -1.14 1.89 2.44; Zn 1.40 -0.55 -3.07", "H's_wavenumbers_cm⁻¹": [1657, 588, 482], "trapped_electrons'_Kohn–Sham_level_eV": {"r²SCAN": -0.31, "HSE06": -0.92, "DD-PBE0": -1.66, "HISS": -1.49, "HSE06, relaxed": -1.04}, "formation_energy_eV": {"r²SCAN": 4.72, "HSE06": 4.23, "DD-PBE0": 3.9, "HISS": 4.16, "HSE06, relaxed": 4.21}, "of_which_the_images'_correction_in_r²SCAN_eV": 0.08, "to_add_for_a_free_energy_eV": {"for its O, against 0.2 bar of O₂": {"100 °C": -0.38}, "for its H, against 0.05 bar of H₂": {"100 °C": 0.28}, "note": "Those two gases can't be in equilibrium together. In H₂, water sets a far lower potential for O, which wasn't calculated."}}], "level_(+1/−1)_from_the_conduction_edge_eV": {"r²SCAN": 1.08, "HSE06": 0.91, "DD-PBE0": 0.58, "HISS": 0.65, "HSE06, relaxed": 0.87}, "that_level_with_the_lower_forms_one_hop_away_eV": {"r²SCAN": 1.2, "HSE06": 1.07, "DD-PBE0": 0.74, "HISS": 0.76, "HSE06, relaxed": 1.03}, "stable_charge_at_the_conduction_edge,_before_any_hop": {"r²SCAN": "+1", "HSE06": "+1", "DD-PBE0": "+1", "HISS": "+1", "HSE06, relaxed": "+1"}, "those_methods_agree_on_it": true, "formation_energy_of_this_site's_vacancy_with_no_H,_before_any_settling_elsewhere,_by_charge_eV": {"+2": {"r²SCAN": 2.43, "HSE06": 2.51, "DD-PBE0": 3.21, "HISS": 3.55, "HSE06, relaxed": 2.58}, "0": {"r²SCAN": 3.31, "HSE06": 2.99, "DD-PBE0": 3.02, "HISS": 3.32, "HSE06, relaxed": 3.01}}, "energy_of_filling_it_from_H₂,_for_each_H,_with_electrons_at_the_conduction_edge_eV": {"from charge 0 to +1": {"r²SCAN": -0.75, "HSE06": -0.58, "DD-PBE0": -0.28, "HISS": -0.47, "HSE06, relaxed": -0.54}, "from charge +2 to +1": {"r²SCAN": 0.13, "HSE06": -0.1, "DD-PBE0": -0.46, "HISS": -0.7, "HSE06, relaxed": -0.11}}, "notes": ["At charge 0, in r²SCAN, HSE06 and relaxed HSE06, the highest filled level lies over the conduction edge or within 0.6 eV of it, so in a larger cell the band may take its electrons."], "note_on_the_runs": "A run of rough relaxations has up to four, with the time of all and the steps of the longest.", "run_times": ["rough r²SCAN relaxations of a search, in our DFT code, 14 runs (168 atoms): 39 to 463 s each on 8 vCPUs (AMD EPYC).", "relaxations with a learned potential, and not DFT, 2 runs (168 atoms): 6 to 7 s each on one shared H100.", "rough r²SCAN relaxations of a search, in our DFT code, 33 runs (168 atoms): 194 to 1,917 s each on 4 vCPUs (AMD EPYC, Intel Xeon).", "r²SCAN relaxation and single point, in our DFT code, 5 runs (168 atoms): 182 to 657 s each on 8 vCPUs (AMD EPYC, Intel Xeon).", "single points in HSE06, DD-PBE0, HISS, with the search for lower states, in our DFT code, 2 runs (168 atoms): 39 to 58 s each on one H200.", "HSE06 relaxation and single point, in our DFT code, 2 runs (168 atoms): 23 to 33 s each on one H200.", "r²SCAN force constants by finite differences, in our DFT code, 3 runs (168 atoms): 174 to 639 s each on 8 vCPUs (AMD EPYC, Intel Xeon).", "single points in HSE06, DD-PBE0, HISS, with the search for lower states, in our DFT code, 2 runs (168 atoms): 54 to 115 s each on one H100.", "HSE06 relaxation and single point, in our DFT code, 2 runs (168 atoms): 26 to 43 s each on one H100.", "the molecule O₂ in each method, in our DFT code (2 atoms): 46 s on one H200.", "the molecule H₂ in each method, in our DFT code (2 atoms): 46 s on one H200.", "single points in r²SCAN, HSE06, DD-PBE0, HISS, with the search for lower states, in our DFT code (168 atoms): 122 s on one H200.", "single points in HSE06, with the search for lower states, in our DFT code (168 atoms): 47 s on one H200."]}